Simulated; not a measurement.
{"formula": "Nd2MgRuO6", "space_group": "P2_1/c", "property": "magnetic ordering temperature, exchange couplings and magnons", "method": {"name": "r²SCAN fit to collinear orders' energies, with a classical Monte Carlo", "program": "Our DFT code and UppASD 6.0.2", "known_error": "On insulators in our tests, it came within a quarter of the measured ordering temperature for 8 of 17, and was mostly too high."}, "notes": ["These values belong to the calculated collinear order, which may well not be the real one, and another order would have others.", "The couplings are from the energies of collinear orders, with the relaxed crystal held. 17 runs were made, in cells of up to 40 atoms. The k-meshes have 36 to 72 points.", "The Curie–Weiss temperature is much rougher than an ordering temperature, and can have the wrong sign where couplings compete.", "A coupling's neighbours are the number of such pairs that an atom of its first site has, on average.", "With the same couplings, quantum spins S would have mean-field and Curie–Weiss temperatures (S + 1)/S times as large as these classical ones.", "The remaining notes are on the crystal's structure and ground state.", "Nd is calculated as trivalent, with its 4f electrons held in the core, so their moment and levels are left out. Its PAW file is pslibrary's, regenerated with an added f projector that was set by agreement with VASP.", "r²SCAN can choose the wrong magnetic order, or give one to a crystal that really has none."], "caution": "The crystal's structure or ground state is in some doubt; see the notes after the results.", "structure": {"cell": {"a": 5.47, "b": 5.692, "c": 9.437, "beta": 124.7}, "sites": [["Nd", "4e", 0.267, 0.0626, 0.7509], ["Mg", "2a", 0, 0, 0], ["Ru", "2d", 0.5, 0, 0.5], ["O", "4e", 0.1612, 0.0222, 0.2547], ["O", "4e", 0.2488, 0.6984, 0.0451], ["O", "4e", 0.3524, 0.2057, 0.0512]], "relaxed_in": "r²SCAN", "starting_structure": "a calculated one from the Open Quantum Materials Database"}, "values": {"curie_temperature_without_4f_moments_K": 35, "mean_field_temperature_without_4f_moments_K": 45, "curie_weiss_temperature_without_4f_moments_K": 45, "model_keeps_the_order": true, "magnon_bandwidth_meV": 16, "spin_wave_stiffness_meV_Å2": 57, "exchange_stiffness_pJ_per_m": 0.38, "mean_spins_with_what_they_induce_μB": {"Ru": 2.0}, "chief_couplings": [{"pair": "Ru–Ru", "distance_Å": 5.47, "neighbours": 2, "J_meV": 0.43}, {"pair": "Ru–Ru", "distance_Å": 5.51, "neighbours": 4, "J_meV": 1.4}, {"pair": "Ru–Ru", "distance_Å": 5.56, "neighbours": 4, "J_meV": 0.52}, {"pair": "Ru–Ru", "distance_Å": 5.69, "neighbours": 2, "J_meV": 1.52}, {"pair": "Ru–Ru", "distance_Å": 7.89, "neighbours": 2, "J_meV": 0.1}]}, "ground_state": {"method": "r²SCAN", "program": "our DFT code", "energy_above_hull_meV_per_atom": 0, "magnetic_order_without_4f_moments": "ferromagnetic", "kind_of_order_is_decided_in_this_method": false}, "notes_on_the_results": {"notes": ["They are fitted to E = −Σ J e·e over pairs of unit vectors, so a positive J favours parallel spins. There are 6 couplings, out to 7.9 Å, which take in those of longer bonds. Of the couplings, 1 is too small to tell from none, and taken as none. The fit misses the energies by 0.03 meV per spin, where those energies span 7.7 meV per spin. The 4f spins of Nd are left out, since those electrons are held in the core. So these results are for the other spins alone. In the real crystal the 4f spins couple to those, which can change the order, its temperature and its magnons, most where the other spins' own couplings are weak.", "All of one atom's couplings add up to: Ru +11.7 meV.", "In the model this order is stable against every small turn, so no spiral, canting or other order lies lower.", "The magnons are from linear spin-wave theory without anisotropy. Their stiffness is the geometric mean of three principal values that run from 32 to 83 meV Å².", "The remaining notes are on the crystal's structure and ground state.", "The magnetic order is undecided, since the lowest states are too close to rank with confidence.", "Without a U, the gap in r²SCAN of a compound with moments on an open d shell can be several times too narrow.", "The ground state leaves out spin–orbit coupling, which is strong on Ru, and can change or remove the moments, and with them the order and any gap."]}, "run_times": {"this_property": ["Our DFT code, r²SCAN single point, 17 runs (spin-polarised): from 14 s (20 atoms, 72 k-points) to 53 s (40 atoms, 36 k-points) on 16 vCPUs (AMD EPYC), summing to 8.8 min.", "UppASD, classical Heisenberg Monte Carlo temperature scan with the model's ground state and spin waves (2 spins and 14 couplings per cell, supercells of some thousands of spins): 19 s on 16 vCPUs (AMD EPYC).", "Together these used 2.4 vCPU-hours."]}}